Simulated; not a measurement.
{"formula": "CdGeP2", "space_group": "I-42d", "property": "the band gap as a Kohn–Sham gap plus an explicit derivative discontinuity", "method": {"name": "the GLLB-SC potential, starting from the crystal as relaxed in r²SCAN", "program": "GPAW 26.7.0", "run_in": "GLLB-SC", "in_general": "Kuisma and colleagues' potential (2010) models exact exchange, and jumps when an electron is added. It runs self-consistently on the ground state's structure, in any antiferromagnetic order, without spin–orbit coupling. Against measured gaps (Tran and Blaha's list, 2017), at measured cells, ours err by 0.35 eV without bias for 29 common s–p semiconductors. They average 0.8 eV too high for 19 wide-gap insulators, and 0.9 too low for four copper(I) compounds. GPAW gives the levels and the discontinuity, and our own scripts find the band edges. Any check in JDFTx uses pseudopotentials from an atomic solver of our own, since it can't read GPAW's files."}, "values": {"band_gap_in_GLLB-SC_in_eV": 1.58, "excess_of_the_least_direct_gap_over_the_band_gap_in_GLLB-SC_in_eV": 0}, "structure": {"cell": {"a": 5.76, "c": 10.828}, "sites": [["Cd", "4a", 0, 0, 0], ["Ge", "4b", 0, 0, 0.5], ["P", "8d", 0.2834, 0.25, 0.125]], "relaxed_in": "r²SCAN", "starting_structure": "a measured one from the Crystallography Open Database"}, "notes_on_the_results": {"notes": ["Band gap in GLLB-SC, by GPAW, on the structure that r²SCAN gave: 1.58 eV, direct, at Γ.", "The Kohn–Sham levels lie 1.14 eV apart, and the derivative discontinuity raises the empty ones by 0.44 eV.", "Band gap in r²SCAN itself, by our DFT code in the ground state: 1.25 eV, direct, at Γ."]}, "run_times": {"this_calculation": ["GPAW, GLLB-SC ground state and band-edge search (8 atoms, 75 k-points): 54 s on 16 vCPUs (Intel Xeon)."]}}